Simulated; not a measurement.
{"material": "amorphous SiO₂/largely crystalline HfO₂ with an oxide layer of 75% Ac and 25% Ga", "family": "dipole layers between amorphous silica and largely crystalline hafnia", "design": {"dopant": "Ac", "codopant": "Ga", "share": 25}, "added_cations_1e14_per_cm2": {"Ac": 5.44, "Ga": 1.81}, "method": "Learned potentials made this structure. NEP89 quenched the two films, and PET-MAD relaxed them, and then, with every mass set to 25 u, melted the middle of the stack at 5000 K, held it at 3200 K for 4.5 ps, cooled it to 1400 K in 9 ps and then to 100 K, and relaxed it. r²SCAN at 500 eV (PAW, Γ point, dipole correction) then relaxed it for up to 12 steps, towards 0.12 eV/Å. Atoms tagged 0 stayed where the potentials put them, and those tagged 2 moved as one body. The undoped stacks' and crystalline oxides' values were calculated beforehand in the DFT code, with the same PAW files. A threshold shift is the vacuum step of a blank, which is the same stack with a layer of HfO₂, less this stack's.", "check_against_measurements": "This method missed its check: for six elements, differences between mean shifts were 0.32 V off, where 0.25 was allowed and predicting no change gives 0.44. That supports a large change's direction, and not its size. The other quantities are unchecked. No measured shift was compared for Ac. No measured shift was compared for Ga.", "limits": "There is no silicon channel, gate metal or fixed charge, and the layer was put at the interface by hand. The potentials have no explicit long-range electrostatics. PET-MAD's energies favour large dipoles more than r²SCAN's do, so it probably exaggerates differences between layers. The slab's free faces can set its gap. The melt's height is fixed by an assumed volume for each oxide, which the added thickness mostly repeats.", "note": "This is one small glass. Its step scatters from glass to glass by 0.6 to 1.2 V, depending on the layer, so only the mean of many is a prediction. A state's shares are as the DFT code divides it among the atoms, and another division would give other shares.", "zero_of_the_shifts": "The blank only adds HfO₂ to HfO₂, which should shift nothing, yet its vacuum step lies 0.26 ± 0.05 V from that of the stack with no layer, for an unknown cause. So the zero of these shifts is unsure by about that much, and those from the blank were mostly more negative than the measured ones.", "threshold_shift_of_all_cells_V": {"mean": -0.491, "standard_error": 0.072, "cells": 126, "mean_from_the_stack_with_no_layer": -0.238}, "r2SCAN": {"vacuum_step_hafnia_less_silica_eV": -2.024, "slab_gap_eV": 3.61, "highest_filled_state_shares": {"Si": 0.01, "O": 0.95, "Hf": 0.02, "Ac": 0.03, "Ga": 0.0}, "lowest_empty_state_shares": {"Si": 0.0, "O": 0.41, "Hf": 0.59, "Ac": 0.0, "Ga": 0.0}, "threshold_shift_V": -0.378, "largest_force_left_eV_per_angstrom": 0.095, "dopants": {"Ac": {"effective_coordination_number": 5.69, "oxygen_bond_angstrom": 2.573, "share_of_its_oxygens_on_Si": 0.68, "share_of_its_oxygens_on_Hf": 0.43}, "Ga": {"effective_coordination_number": 3.97, "oxygen_bond_angstrom": 1.852, "share_of_its_oxygens_on_Si": 0.25, "share_of_its_oxygens_on_Hf": 0.75}}, "Si_O_Si_bridges": 39, "oxygens_on_one_Si": 18, "O_O_bonds": 0}, "structure_from_the_learned_potentials": {"cell_angstrom": [10.5, 10.5, 30.0], "elements": "Si O O O O O Si Si Si O O Si O O O O Si O Si O O Si Si O O O Si O O Si O O Si Si O Si O Si O O Si Si Si O O O O O Si O O O O O O O O O Si O O O Si O Si O Si O O O Si O Hf Hf Hf O O O O O O O O O O O O Hf Hf Hf O O Hf Hf Hf O Hf Hf O Hf Hf O O O O O Hf O O O Hf Hf O Hf O O O Hf O Hf O O O O O O O O Hf O O O O O O Hf Hf Hf O Hf O O O O Ac O Ac O O O O O Ac Ac Ga Ga O O O Ac Ac O O O", "tags": "11100010111010010101100000010100011110001100100101010010101101101001010122221122211221111112112221212121112211112111221221111222221221212221112211111111111111111111", "positions_angstrom": [[8.166, 6.867, 13.692], [8.803, 5.099, 10.087], [4.155, 0.233, 9.668], [1.648, 9.165, 5.806], [3.771, 7.743, 5.428], [7.476, 1.032, 6.069], [1.966, 4.565, 13.87], [8.667, 5.42, 8.483], [8.099, 4.634, 11.505], [0.929, 1.012, 12.547], [3.81, 5.511, 11.22], [5.131, 8.196, 6.216], [10.474, 9.07, 12.056], [7.151, 5.95, 8.363], [3.136, 3.356, 7.372], [7.744, 6.057, 12.326], [9.757, 3.975, 6.46], [8.12, 5.932, 15.055], [4.71, 3.02, 7.344], [5.619, 2.133, 13.097], [2.126, 4.108, 9.671], [0.182, 9.459, 6.422], [2.316, 7.725, 6.125], [6.136, 0.165, 8.092], [9.752, 8.157, 6.085], [8.655, 4.036, 7.649], [6.038, 0.501, 6.532], [1.934, 9.951, 10.588], [9.465, 2.635, 5.655], [2.988, 4.168, 11.073], [4.958, 1.707, 6.406], [1.26, 6.576, 5.706], [10.224, 6.617, 6.27], [3.498, 9.577, 10.585], [3.032, 3.72, 14.789], [5.684, 2.694, 11.573], [7.115, 8.066, 13.868], [5.891, 5.716, 7.374], [1.317, 1.88, 8.673], [0.708, 3.971, 7.177], [5.452, 1.126, 9.276], [6.093, 1.935, 14.705], [0.189, 0.71, 8.832], [9.818, 6.382, 7.842], [8.509, 2.602, 18.8], [0.458, 9.828, 7.998], [9.933, 0.17, 5.707], [6.234, 1.439, 10.664], [9.016, 1.282, 6.423], [4.05, 2.891, 11.317], [6.062, 6.858, 6.2], [10.145, 0.502, 10.316], [9.345, 1.273, 8.044], [4.539, 5.926, 8.265], [3.716, 8.01, 10.04], [2.402, 7.455, 7.735], [9.736, 7.323, 13.736], [9.585, 5.311, 5.532], [0.623, 10.405, 11.438], [6.837, 3.332, 15.056], [4.741, 8.423, 7.786], [4.662, 1.509, 15.363], [10.467, 8.788, 13.645], [5.104, 2.772, 8.888], [7.983, 3.068, 17.28], [5.697, 9.625, 5.709], [1.774, 3.389, 8.242], [1.954, 3.948, 12.343], [5.662, 4.224, 6.774], [8.928, 3.616, 12.378], [3.788, 7.325, 8.542], [4.043, 9.525, 12.103], [4.453, 4.512, 24.132], [7.953, 9.765, 24.15], [6.203, 1.848, 23.035], [7.953, 0.733, 22.757], [2.715, 7.426, 20.814], [1.018, 6.887, 18.845], [6.205, 8.47, 24.519], [4.454, 3.259, 22.547], [7.957, 8.514, 22.564], [7.617, 7.58, 18.525], [4.458, 2.322, 18.632], [6.201, 5.66, 24.564], [6.2, 0.414, 24.571], [6.855, 1.9, 17.223], [6.164, 2.284, 20.68], [2.831, 6.029, 18.839], [4.487, 8.472, 20.45], [6.314, 5.999, 18.639], [4.247, 7.652, 18.551], [4.453, 0.732, 22.75], [3.787, 6.116, 15.521], [0.961, 3.072, 20.404], [4.453, 9.767, 24.147], [0.953, 0.733, 22.75], [0.953, 4.514, 24.137], [8.305, 3.609, 20.545], [4.456, 8.512, 22.563], [5.956, 0.924, 18.824], [7.952, 4.512, 24.135], [4.625, 5.257, 19.664], [2.703, 0.416, 24.568], [10.114, 9.526, 19.841], [9.299, 3.144, 16.361], [7.153, 5.063, 20.101], [2.705, 7.102, 23.044], [9.7, 3.22, 24.51], [7.69, 10.397, 19.499], [1.432, 1.172, 15.348], [4.354, 3.307, 20.363], [0.736, 8.027, 20.4], [9.706, 8.473, 24.52], [8.056, 8.524, 20.221], [10.041, 4.471, 20.296], [0.842, 1.882, 18.767], [7.954, 5.988, 22.752], [9.702, 1.851, 23.039], [5.302, 5.576, 16.869], [9.705, 7.104, 23.045], [2.705, 5.661, 24.565], [5.633, 9.978, 17.397], [1.427, 8.911, 14.347], [9.542, 7.239, 20.931], [2.768, 2.18, 20.98], [2.704, 3.221, 24.502], [0.949, 3.26, 22.553], [9.704, 0.416, 24.572], [2.703, 1.85, 23.033], [7.953, 3.261, 22.55], [4.672, 10.267, 19.936], [9.703, 5.661, 24.565], [0.955, 5.985, 22.751], [6.253, 7.634, 20.79], [0.954, 8.511, 22.563], [9.64, 0.828, 18.994], [0.953, 9.767, 24.146], [6.204, 7.103, 23.043], [6.202, 3.218, 24.504], [0.786, 9.78, 16.126], [10.173, 8.105, 16.458], [2.438, 5.514, 16.962], [4.455, 5.986, 22.746], [2.703, 8.473, 24.517], [2.683, 2.433, 16.939], [5.32, 5.68, 14.264], [7.719, 9.421, 15.969], [7.285, 0.849, 14.665], [9.726, 1.89, 20.926], [2.559, 6.101, 13.892], [9.656, 9.95, 14.47], [4.13, 8.024, 15.624], [10.211, 5.798, 16.5], [9.613, 2.203, 14.134], [6.559, 5.044, 15.532], [4.085, 9.044, 17.142], [9.671, 0.189, 17.133], [2.372, 4.191, 19.45], [0.517, 4.444, 14.571], [3.137, 1.068, 13.484], [4.914, 7.104, 12.448], [2.463, 9.874, 17.256], [7.541, 4.668, 17.438], [6.56, 4.024, 11.296]]}, "structure_after_r2SCAN": {"cell_angstrom": [10.5, 10.5, 30.0], "elements": "Si O O O O O Si Si Si O O Si O O O O Si O Si O O Si Si O O O Si O O Si O O Si Si O Si O Si O O Si Si Si O O O O O Si O O O O O O O O O Si O O O Si O Si O Si O O O Si O Hf Hf Hf O O O O O O O O O O O O Hf Hf Hf O O Hf Hf Hf O Hf Hf O Hf Hf O O O O O Hf O O O Hf Hf O Hf O O O Hf O Hf O O O O O O O O Hf O O O O O O Hf Hf Hf O Hf O O O O Ac O Ac O O O O O Ac Ac Ga Ga O O O Ac Ac O O O", "tags": "11100010111010010101100000010100011110001100100101010010101101101001010122221122211221111112112221212121112211112111221221111222221221212221112211111111111111111111", "positions_angstrom": [[8.254, 6.744, 13.722], [8.844, 5.104, 10.073], [4.178, 0.229, 9.68], [1.648, 9.165, 5.806], [3.771, 7.743, 5.428], [7.476, 1.032, 6.069], [2.029, 4.436, 13.844], [8.667, 5.42, 8.483], [8.153, 4.587, 11.48], [0.945, 0.941, 12.558], [3.857, 5.518, 11.207], [5.131, 8.196, 6.216], [10.505, 8.992, 12.036], [7.151, 5.95, 8.363], [3.136, 3.356, 7.372], [7.819, 5.983, 12.338], [9.757, 3.975, 6.46], [8.228, 5.778, 15.068], [4.71, 3.02, 7.344], [5.744, 2.172, 13.077], [2.162, 4.106, 9.659], [0.182, 9.459, 6.422], [2.316, 7.725, 6.125], [6.136, 0.165, 8.092], [9.752, 8.157, 6.085], [8.655, 4.036, 7.649], [6.038, 0.501, 6.532], [2.0, 9.922, 10.633], [9.465, 2.635, 5.655], [3.049, 4.171, 11.05], [4.958, 1.707, 6.406], [1.26, 6.576, 5.706], [10.224, 6.617, 6.27], [3.562, 9.549, 10.605], [3.094, 3.52, 14.708], [5.754, 2.708, 11.545], [7.198, 7.931, 13.933], [5.891, 5.716, 7.374], [1.317, 1.88, 8.673], [0.708, 3.971, 7.177], [5.464, 1.129, 9.279], [6.236, 1.786, 14.636], [0.189, 0.71, 8.832], [9.818, 6.382, 7.842], [8.779, 2.363, 18.833], [0.458, 9.828, 7.998], [9.933, 0.17, 5.707], [6.286, 1.438, 10.64], [9.016, 1.282, 6.423], [4.121, 2.893, 11.302], [6.062, 6.858, 6.2], [10.183, 0.445, 10.316], [9.345, 1.273, 8.044], [4.539, 5.926, 8.265], [3.743, 7.997, 10.035], [2.402, 7.455, 7.735], [9.817, 7.202, 13.717], [9.585, 5.311, 5.532], [0.66, 10.336, 11.442], [7.027, 3.102, 15.18], [4.741, 8.423, 7.786], [4.828, 1.362, 15.323], [10.564, 8.658, 13.621], [5.104, 2.772, 8.888], [8.219, 2.779, 17.295], [5.697, 9.625, 5.709], [1.774, 3.389, 8.242], [2.008, 3.886, 12.298], [5.662, 4.224, 6.774], [8.953, 3.519, 12.312], [3.788, 7.325, 8.542], [4.177, 9.508, 12.089], [4.739, 4.237, 24.176], [8.239, 9.49, 24.194], [6.489, 1.573, 23.08], [8.239, 0.458, 22.802], [2.984, 7.139, 20.882], [1.281, 6.611, 18.878], [6.49, 8.195, 24.564], [4.74, 2.984, 22.591], [8.243, 8.239, 22.609], [7.851, 7.277, 18.558], [4.738, 2.048, 18.667], [6.487, 5.385, 24.609], [6.486, 0.139, 24.616], [7.206, 1.493, 17.266], [6.424, 1.987, 20.755], [3.081, 5.736, 18.855], [4.763, 8.161, 20.488], [6.574, 5.677, 18.642], [4.483, 7.368, 18.597], [4.739, 0.457, 22.794], [3.936, 5.822, 15.514], [1.239, 2.776, 20.445], [4.738, 9.492, 24.191], [1.238, 0.458, 22.795], [1.239, 4.239, 24.182], [8.575, 3.339, 20.58], [4.741, 8.237, 22.608], [6.182, 0.607, 18.859], [8.237, 4.237, 24.18], [4.897, 4.96, 19.668], [2.989, 0.141, 24.612], [10.37, 9.257, 19.855], [9.533, 2.933, 16.395], [7.418, 4.788, 20.151], [2.99, 6.827, 23.089], [9.985, 2.945, 24.555], [7.937, 10.097, 19.517], [1.655, 0.952, 15.387], [4.626, 3.02, 20.388], [1.013, 7.776, 20.409], [9.992, 8.198, 24.565], [8.329, 8.227, 20.22], [10.317, 4.18, 20.411], [1.099, 1.627, 18.812], [8.24, 5.713, 22.796], [9.988, 1.576, 23.084], [5.502, 5.348, 16.875], [9.99, 6.828, 23.09], [2.991, 5.386, 24.609], [5.742, 9.722, 17.447], [1.536, 8.727, 14.289], [9.838, 6.98, 20.974], [3.046, 1.878, 21.036], [2.99, 2.946, 24.547], [1.234, 2.985, 22.598], [9.99, 0.141, 24.616], [2.989, 1.574, 23.078], [8.238, 2.986, 22.594], [4.948, 9.962, 20.037], [9.989, 5.386, 24.61], [1.24, 5.71, 22.795], [6.535, 7.358, 20.86], [1.239, 8.236, 22.608], [9.888, 0.565, 19.014], [1.239, 9.492, 24.19], [6.49, 6.828, 23.088], [6.488, 2.943, 24.549], [0.987, 9.57, 16.1], [10.331, 7.927, 16.448], [2.667, 5.145, 17.015], [4.74, 5.71, 22.791], [2.989, 8.198, 24.562], [2.89, 2.235, 16.939], [5.444, 5.443, 14.233], [7.895, 9.338, 16.0], [7.402, 0.689, 14.52], [9.996, 1.597, 20.981], [2.647, 5.948, 13.96], [9.797, 9.822, 14.479], [4.243, 7.723, 15.668], [10.345, 5.614, 16.509], [9.693, 2.066, 14.079], [6.695, 4.84, 15.492], [4.224, 8.742, 17.179], [9.917, -0.011, 17.166], [2.646, 3.93, 19.567], [0.587, 4.3, 14.54], [3.219, 1.125, 13.414], [5.041, 7.083, 12.487], [2.593, 9.528, 17.327], [7.712, 4.35, 17.496], [6.605, 4.035, 11.222]]}, "run_times": ["melt and quench of 2 cells with the learned potential PET-MAD, 64 runs (164 atoms): 3,773 to 7,438 s each on 4 vCPUs (AMD EPYC).", "r²SCAN relaxation, 128 runs (164 atoms): 340 to 8,489 s each on 16 vCPUs (AMD EPYC, Intel Xeon).", "HSE06 single point, 4 runs (164 atoms): 819 to 1,460 s each on 16 vCPUs (AMD EPYC)."]}